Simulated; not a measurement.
{"formula": "Ag2CuPTe4", "space_group": "I-4", "property": "Seebeck coefficient against doping and temperature", "of": {"carriers": "holes"}, "method": {"name": "Boltzmann equation at a constant relaxation time, on HSE06's bands with spin–orbit coupling, as our own script fitted them to its levels and r²SCAN's", "program": "The DFT code and BoltzTraP2 26.3.1", "known_error": "In our tests on five undoped semimetals at 300 K, it had the wrong sign in two, and missed the measured coefficients by 8 to 79 μV/K, while it gave another, Fe₂VAl, a false gap of about 1 eV. In later tests with the DFT code on ScAs and WSi₂, whose bands overlap by over 1 eV, it had the right signs, and missed their small coefficients by up to 7 μV/K. In our tests on 16 doped crystals with gaps under 1 eV in r²SCAN, it missed 66 measured coefficients by 20 μV/K in the median, and nine in ten by under 70."}, "notes": ["BoltzTraP2 interpolated the bands from 278 k-points that symmetry leaves distinct, and misses further points near the edges by about 2 meV.", "The undoped values hang on the gap, and the coefficient above all on the assumption that electrons and holes have the same relaxation time. At 300 K they hold only for a perfect crystal, since a real one's defects can outnumber so few carriers.", "Each mass is that of one parabolic band with as many holes and the same conductivity or Seebeck coefficient. Those are of the holes alone, and count the undoped crystal's own among them.", "The values without an axis are for grains of all orientations side by side.", "While one sign of carrier conducts, the coefficient depends on how the relaxation time changes with energy, and not on its length. The second set of values has scattering in proportion to the density of states, which in doped crystals missed measurements by more, nearly always falling short, and sometimes had the wrong sign.", "Doping only moves the Fermi level in the static crystal's bands, which is crude at 10²¹ per cm³. Phonon drag and polarons are left out, and whether the crystal can be so doped or so heated isn't calculated.", "The remaining notes are on the crystal's structure and ground state.", "r²SCAN+rVV10 puts Cu's and Ag's filled d levels too high, so such a compound's gap is typically 0.6 to 1.1 eV too narrow, and can close."], "caution": "Some of these results are doubtful; see the notes after them.", "values": {"net_doping_per_cm3": [1e+18, 1e+19, 1e+20, 1e+21], "seebeck_coefficient_microvolt_per_K": {"300 K": [321, 159, 79, 35], "600 K": [272, 283, 147, 69], "900 K": [79, 242, 204, 96]}, "seebeck_coefficient_with_scattering_by_density_of_states_microvolt_per_K": {"300 K": [232, 67, 28, -6], "600 K": [268, 167, 54, -5], "900 K": [136, 181, 90, 3]}, "seebeck_coefficient_by_axis_microvolt_per_K": {"a": {"300 K": [344, 178, 79, 36], "600 K": [255, 293, 146, 70], "900 K": [44, 227, 204, 97]}, "c": {"300 K": [293, 131, 81, 35], "600 K": [302, 266, 148, 68], "900 K": [163, 272, 206, 96]}}, "conductivity_over_relaxation_time_1e18_per_ohm_m_s": {"300 K": [0.13, 1.1, 7.0, 47], "600 K": [0.14, 0.82, 6.5, 45], "900 K": [0.67, 0.96, 5.9, 41]}, "conductivity_over_relaxation_time_by_axis_1e18_per_ohm_m_s": {"a": {"300 K": [0.11, 0.97, 7.2, 47], "600 K": [0.14, 0.8, 6.7, 45], "900 K": [0.71, 0.97, 6.0, 41]}, "c": {"300 K": [0.18, 1.2, 6.4, 48], "600 K": [0.15, 0.87, 6.2, 45], "900 K": [0.59, 0.92, 5.8, 41]}}, "undoped_seebeck_coefficient_microvolt_per_K": {"300 K": 183, "600 K": 52, "900 K": 50}, "undoped_seebeck_coefficient_with_scattering_by_density_of_states_microvolt_per_K": {"300 K": 495, "600 K": 199, "900 K": 123}, "undoped_seebeck_coefficient_by_axis_microvolt_per_K": {"a": {"300 K": 77, "600 K": 12, "900 K": 13}, "c": {"300 K": 346, "600 K": 138, "900 K": 139}}, "undoped_conductivity_over_relaxation_time_1e18_per_ohm_m_s": {"300 K": 0.0011, "600 K": 0.11, "900 K": 0.66}, "undoped_conductivity_over_relaxation_time_by_axis_1e18_per_ohm_m_s": {"a": {"300 K": 0.00096, "600 K": 0.11, "900 K": 0.71}, "c": {"300 K": 0.0013, "600 K": 0.1, "900 K": 0.57}}, "undoped_carriers_of_each_sign_per_cm3": {"300 K": 5000000000000000.0, "600 K": 7e+17, "900 K": 5.6e+18}, "fermi_level_below_the_valence_band_top_eV": {"300 K": [-0.03, 0.04, 0.17, 0.45], "600 K": [-0.13, -0.02, 0.14, 0.43], "900 K": [-0.15, -0.09, 0.1, 0.4]}, "conductivity_mass_in_electron_masses": {"300 K": [0.21, 0.27, 0.41, 0.6], "600 K": [0.33, 0.35, 0.43, 0.63], "900 K": [0.42, 0.42, 0.48, 0.68]}, "seebeck_mass_in_electron_masses": {"300 K": [0.26, 0.31, 0.59, 1.2], "600 K": [0.43, 0.46, 0.64, 1.2], "900 K": [0.6, 0.62, 0.73, 1.1]}, "highest_power_factor_over_relaxation_time_1e10_W_per_m_K2_s": {"300 K": 5.9, "600 K": 21, "900 K": 38}, "doping_at_that_power_factor_per_cm3": {"300 K": 1e+21, "600 K": 1e+21, "900 K": 9e+20}, "seebeck_coefficient_at_that_power_factor_microvolt_per_K": {"300 K": 35, "600 K": 69, "900 K": 99}, "with_a_coefficient_of_at_least_100_microvolt_per_K": {"highest_power_factor_over_relaxation_time_1e10_W_per_m_K2_s": {"300 K": 3.9, "600 K": 17, "900 K": 38}, "doping_at_that_power_factor_per_cm3": {"300 K": 5e+19, "600 K": 3e+20, "900 K": 9e+20}, "seebeck_coefficient_at_that_power_factor_microvolt_per_K": {"300 K": 101, "600 K": 100, "900 K": 101}}, "gap_of_these_bands_eV": 0.37}, "structure": {"cell": {"a": 6.273, "c": 11.466}, "sites": [["Ag", "2a", 0, 0, 0], ["Ag", "2c", 0, 0.5, 0.25], ["Cu", "2b", 0, 0, 0.5], ["P", "2d", 0, 0.5, 0.75], ["Te", "8g", 0.2169, 0.2558, 0.6222]], "relaxed_in": "r²SCAN+rVV10", "starting_structure": "a calculated one from the Alexandria database"}, "ground_state": {"method": "r²SCAN+rVV10", "program": "dft", "energy_above_hull_meV_per_atom": 88, "magnetic_order": "none"}, "notes_on_the_results": {"notes": ["The bands are r²SCAN's, corrected by a fit to HSE06's own levels at 47 k-points. Near the edges the fit misses a point that is left out of it by about 10 meV, on average.", "The bands have a gap of 0.37 eV, against an overlap of 0.05 eV in r²SCAN with spin–orbit coupling. HSE06 was made self-consistent on a thin k-mesh, which can widen a narrow gap by about 0.05 eV.", "Within 0.3 eV of their top, the valence bands have maxima at Γ (one valley) and at Γ (one valley, in one spin–orbit branch, 0.11 eV lower). Where the coupling parts the spins, a valley that is named for a point may lie beside it.", "If the real crystal has a gap, even HSE06 may leave it too narrow or closed, since the structure was relaxed without one, which can move the bonds that set it.", "The undoped crystal's own electrons and holes change the coefficient by 10 μV/K or more up to 10¹⁸ per cm³ at 600 K and up to 10¹⁹ at 900 K, and the second set's often at heavier doping and lower temperature too. Those values hang on the gap, and on giving electrons and holes the same relaxation time.", "The highest power factor is sought among the dopings of 10¹⁷ to 10²¹ per cm³ that give the coefficient the carriers' own sign, and leave the Fermi level within 0.5 eV of the gap. At 300 and 600 K it is still rising at one of those limits. At 300, 600 and 900 K its coefficient is under 100 μV/K in size, so the carriers' own conduction of heat would leave a poor thermoelectric."]}, "run_times": {"this_property": ["r²SCAN single point (8 atoms, 36 k-points): 11 s on 4 vCPUs (Intel Xeon Platinum 8259CL).", "r²SCAN single point (8 atoms, 432 k-points): 28 s on 4 vCPUs (AMD EPYC).", "r²SCAN single point with band energies, 2 runs (8 atoms, 200 k-points): 17 s (bands at 162 k-points) and 28 s (bands at 476 k-points) on 16 vCPUs (AMD EPYC).", "r²SCAN single point with band energies (8 atoms, 200 k-points, bands at 8 k-points): 16 s on 4 vCPUs (AMD EPYC).", "r²SCAN+SOC single point with band energies, 8 runs (8 atoms, 245 k-points): from 16 s (bands at 5 k-points) to 47 s (bands at 74 k-points) on 16 vCPUs (AMD EPYC), summing to 4.8 min.", "Gaussian-process model of a hybrid's correction to the bands, 4 runs: 2 s each on 4 vCPUs (AMD EPYC), summing to 8 s.", "HSE06+SOC single point with band energies, 3 runs (8 atoms, 16 k-points, light settings): from 1.9 min (bands at 12 k-points) to 2.7 min (bands at 18 k-points) on 16 vCPUs (AMD EPYC), summing to 6.8 min.", "BoltzTraP2, band interpolation and Boltzmann transport (8 atoms, 10 bands, 278 irreducible k-points): 14 s on 4 vCPUs (AMD EPYC).", "BoltzTraP2, band interpolation and search for valleys (8 atoms, 10 bands, 278 irreducible k-points): 12 s on 4 vCPUs (AMD EPYC).", "Together these used 3.4 vCPU-hours."]}}